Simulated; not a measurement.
{"formula": "BaHfOS2", "space_group": "P4/mmm", "property": "band gap under pressure", "method": {"name": "r²SCAN, from cells of slightly less and more volume with the shape and atoms relaxed, at 0 K", "program": "dft", "known_error": "In our tests of r²SCAN on nine mostly stiff crystals without moments, the gap's dE/d ln V was on average 1.0 eV from the measured one and its dE/dP 7 meV per GPa, though a soft crystal's error per GPa can be many times that."}, "notes": ["The slopes leave out spin–orbit coupling, which can change them.", "The remaining notes are on the crystal's structure and ground state.", "The gap in r²SCAN is typically 20 to 30% too narrow, by our tests."], "structure": {"cell": {"a": 5.128, "c": 4.062}, "sites": [["Ba", "1a", 0, 0, 0], ["Hf", "1d", 0.5, 0.5, 0.5], ["O", "1c", 0.5, 0.5, 0], ["S", "2e", 0, 0.5, 0.5]], "relaxed_in": "r²SCAN", "starting_structure": "a calculated one from the Alexandria database"}, "values": {"gap_slope_with_pressure_meV_per_GPa": -18.4, "gap_slope_with_log_volume_eV": 1.8, "least_direct_gap_slope_with_log_volume_eV": 2.51, "hydrostatic_bulk_modulus_GPa": 97.7}, "ground_state": {"method": "r²SCAN", "program": "dft", "energy_above_hull_meV_per_atom": 89, "band_gap_eV": 1.53, "band_gap_with_spin_orbit_eV": 1.5, "magnetic_order": "none"}, "notes_on_the_results": {"notes": ["With 2% less and more volume (steps of 0.02 in ln V), and the shape and atoms relaxed, the pressure changes by +2.04 and −1.87 GPa, which is a bulk modulus of 97.7 GPa. Each 1% of volume changes a by 0.40% and c by 0.21%.", "The r²SCAN gap changes by −38 meV when squeezed and by +34 meV when stretched, so dE/d ln V is 1.80 eV and dE/dP is −18.4 meV per GPa.", "The least direct gap changes by −53 meV when squeezed and by +48 meV when stretched, so its dE/d ln V is 2.51 eV and its dE/dP is −25.7 meV per GPa."]}, "run_times": {"this_property": ["r²SCAN relaxation in a fixed cell, 5 runs (5 atoms, 350 k-points, 1 step): 9 to 10 s each on 4 vCPUs (AMD EPYC), summing to 46 s.", "r²SCAN single point with band energies, 3 runs (5 atoms, 96 k-points, bands at 38 k-points): 8 to 9 s each on 4 vCPUs (AMD EPYC), summing to 25 s.", "Together these used 4.7 vCPU-minutes."]}}